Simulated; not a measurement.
{"formula": "MgNiAl5", "space_group": "P4/mmm", "property": "orbital make-up of the electronic states", "method": {"name": "r²SCAN, with Löwdin's projections of the states", "program": "our DFT code", "known_error": "In our tests on 61 crystals, our DFT code and VASP agreed within 0.05 eV on a centre and 1 point on a share nine times in ten, but another choice of orbitals often changes a share by 10 to 60% of itself, and typically moves a centre by 0.1 eV, or by 0.3 for an early metal's d and 0.7 for a metal's p."}, "notes": ["Our DFT code projects the states on free atoms' orbitals, made orthogonal by Löwdin's method, and our own script averages over energy, so counts and shares are approximate.", "A shell's centre is the mean energy of the middle 80% of its filled states, over all its element's atoms, and its marks are the means around their 10% and 90% points. Its count includes its share of the bonds, so a formally empty shell has one too.", "Energies are from the Fermi level, and states are counted down to −12 eV, or −17 for Al 3p. A shell may have gaps between its marks, so its centre is a mean and needn't be a level. Weight in a distant band can pull a mark far out, and the centre too.", "Densities of states are of both spins, and are converged to about 5%, except beside narrow peaks and in dips. Those at the Fermi level are averaged over about 0.1 eV, so beside a steep edge they take in its tail.", "The rest of the states lies in shells that aren't named, such as most elements' outer s, or in no orbital, as between the atoms. Most metals' empty p shells aren't projected on, so their neighbours' counts and shares take in part of that weight."], "structure": {"cell": {"a": 4.107, "c": 6.683}, "sites": [["Mg", "1a", 0, 0, 0], ["Ni", "1b", 0, 0, 0.5], ["Al", "1c", 0.5, 0.5, 0], ["Al", "4i", 0, 0.5, 0.3004]], "relaxed_in": "r²SCAN", "starting_structure": "a calculated one from the Alexandria database"}, "values": {"filled_shells": {"Ni 3d": {"electrons_per_atom": 8.9, "centre_eV": -2.89, "lower_mark_eV": -4.1, "upper_mark_eV": -1.7}, "Al 3p": {"electrons_per_atom": 2.3, "centre_eV": -3.97, "lower_mark_eV": -8.0, "upper_mark_eV": -0.9}}, "states_at_the_fermi_level_per_eV_per_atom": 0.31, "mean_states_per_eV_per_atom_in_ranges_from_the_fermi_level": {"−1.5 to 0 eV": 0.32, "−0.3 to 0 eV": 0.32, "0 to 0.3 eV": 0.32, "0 to 1.5 eV": 0.38}, "shares_at_the_fermi_level_percent": {"Al 3p": 56, "Ni 3d": 13, "the rest": 31}, "states_at_the_fermi_level_per_eV_per_atom_of_its_element": {"Ni 3d": 0.28, "Al 3p": 0.24}}, "ground_state": {"method": "r²SCAN", "program": "our DFT code", "energy_above_hull_meV_per_atom": 37, "magnetic_order": "none"}, "notes_on_the_results": {"notes": ["Within 1.5 eV of the Fermi level the density of states, per eV and atom and averaged over about 0.1 eV, is highest (0.45) at +1.40 eV. Within 1.5 eV of the Fermi level it is lowest (0.31) at −1.25 eV."]}, "run_times": {"this_property": ["Our DFT code, r²SCAN single point with density of states (7 atoms, 486 k-points, 2,560-point k-mesh for the density of states): 23 s on 4 vCPUs (AMD EPYC)."]}}